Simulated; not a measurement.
{"material": "Pb(111) on TiSi(210) (FeB structure)", "family": "metal films on silicides and a germanide", "design": {"metal": "Pb(111)", "substrate": "TiSi(210)"}, "interface": "Pb(111) on TiSi(210) (FeB structure)", "metal_structure": "fcc", "model": "A clean film on a clean face, at 0 K. It is strained to a common cell with at least six of its atoms to a layer, and never to a smaller one or a multiple of that, even where the two lattices match, so it usually meets the face at many different sites. The work of adhesion is the work to part them, or twice the metal's surface energy if that is less. The contact angle follows from it by the Young–Dupré equation.", "method": "r²SCAN+rVV10 with PAW at 450 eV, in the DFT code. The learned potential PET-MAD searched for the face's reconstruction and the film's placing, and DFT relaxed the lowest that it found, with the ceramic's lower half held and the film's outer layers rigid. There is no dipole correction. Each material's crystal and surface energy, and an insulator's band edges, were calculated once beforehand, and aren't among this design's timed runs.", "check_against_measurements": {"summary": "No measurement of wetting was found for these crystals, so the values are unchecked. On insulating oxides and halides, the same method's changes were 0.73 J/m² off, against 0.84 for predicting none.", "properties": {}}, "work_of_adhesion_J_per_m2": 0.93, "work_to_part_J_per_m2": 1.16, "work_to_part_before_sides_relax_J_per_m2": 1.38, "work_to_part_by_PET_MAD_J_per_m2": 0.95, "given_back_as_sides_relax_J_per_m2": {"film": 0.16, "ceramic": 0.06}, "contact_angle_degrees": 0, "metal_surface_energy_J_per_m2": 0.47, "ceramic_surface_energy_mean_of_both_faces_J_per_m2": 1.82, "first_layer_above_highest_ceramic_atom_angstrom": 2.32, "first_layer_to_nearest_ceramic_atom": {"Pb–Si": {"least_angstrom": 2.85, "mean_angstrom": 3.05, "film_atoms": 9, "film_atoms_near_the_least": 7, "near_means_within_angstrom": 0.35}, "Pb–Ti": {"least_angstrom": 2.93, "mean_angstrom": 3.13, "film_atoms": 9, "film_atoms_near_the_least": 7, "near_means_within_angstrom": 0.35}}, "in_the_top_angstrom_of_a_cell_of_the_bare_face": "4 Si and 4 Ti", "area_angstrom2": 97.0, "film_principal_strains": [0.0696, -0.0519], "angle_as_laid_between_film_shortest_in_plane_bond_and_face_shortest_repeat_degrees": 0.0, "k_mesh": [3, 3, 1], "crystals": ["TiSi is indexed in Pnma, with a = 6.490 Å, b = 3.627 Å, c = 4.982 Å, as DFT relaxed it. It started from the Materials Project's entry mp-7092, which PET-MAD relaxed first."], "structure_relaxed_by_PET_MAD": {"cell_angstrom": [[0.0, -9.964, 0.0], [9.734, -4.982, 0.0], [0.0, 0.0, 30.396]], "elements": ["Si", "Si", "Si", "Si", "Ti", "Ti", "Ti", "Ti", "Ti", "Ti", "Ti", "Ti", "Si", "Si", "Si", "Si", "Si", "Si", "Si", "Si", "Ti", "Ti", "Ti", "Ti", "Ti", "Ti", "Ti", "Ti", "Si", "Si", "Si", "Si", "Si", "Si", "Si", "Si", "Ti", "Ti", "Ti", "Ti", "Ti", "Ti", "Ti", "Ti", "Si", "Si", "Si", "Si", "Si", "Si", "Si", "Si", "Ti", "Ti", "Ti", "Ti", "Ti", "Ti", "Ti", "Ti", "Si", "Si", "Si", "Si", "Pb", "Pb", "Pb", "Pb", "Pb", "Pb", "Pb", "Pb", "Pb", "Pb", "Pb", "Pb", "Pb", "Pb", "Pb", "Pb", "Pb", "Pb", "Pb", "Pb", "Pb", "Pb", "Pb", "Pb", "Pb", "Pb", "Pb", "Pb", "Pb", "Pb", "Pb", "Pb", "Pb", "Pb", "Pb", "Pb"], "positions_angstrom": [[1.679, -9.215, 5.5], [1.679, -4.233, 5.5], [6.546, -8.224, 5.5], [6.546, -13.206, 5.5], [4.184, -9.362, 5.908], [4.184, -4.381, 5.908], [9.051, -8.076, 5.908], [9.051, -13.058, 5.908], [2.208, -6.827, 6.324], [2.208, -1.845, 6.324], [7.075, -5.629, 6.324], [7.075, -10.611, 6.324], [9.644, -5.647, 6.177], [9.644, -10.629, 6.177], [4.777, -6.809, 6.176], [4.777, -11.791, 6.176], [8.714, -9.289, 8.049], [8.714, -14.27, 8.049], [3.846, -8.148, 8.049], [3.846, -3.167, 8.049], [6.407, -8.11, 8.169], [6.407, -13.092, 8.169], [1.54, -9.326, 8.169], [1.54, -4.345, 8.169], [9.28, -6.833, 8.676], [9.28, -11.814, 8.676], [4.413, -5.622, 8.676], [4.413, -10.604, 8.676], [6.977, -5.704, 8.822], [6.977, -10.685, 8.822], [2.109, -6.751, 8.822], [2.109, -1.769, 8.822], [1.176, -8.215, 10.432], [1.183, -3.237, 10.463], [6.055, -9.218, 10.455], [6.052, -4.24, 10.461], [3.739, -8.101, 10.612], [3.736, -3.133, 10.633], [8.604, -9.335, 10.636], [8.604, -14.316, 10.64], [6.661, -6.828, 11.132], [6.651, -11.811, 11.126], [1.774, -5.632, 11.123], [1.782, -10.613, 11.122], [4.334, -5.676, 11.246], [4.341, -10.661, 11.224], [9.208, -6.784, 11.255], [9.197, -11.76, 11.267], [8.289, -8.167, 13.044], [8.271, -13.143, 13.055], [3.408, -9.27, 12.974], [3.401, -4.32, 13.047], [1.099, -8.152, 12.922], [1.105, -3.155, 13.012], [5.979, -9.331, 12.994], [5.969, -4.332, 13.004], [3.989, -6.875, 13.443], [3.988, -11.848, 13.399], [8.883, -5.599, 13.474], [8.836, -10.605, 13.535], [6.489, -6.755, 13.75], [6.477, -11.736, 13.781], [1.653, -5.778, 13.767], [1.677, -10.698, 13.754], [10.143, -16.712, 16.198], [7.194, -15.039, 16.091], [13.94, -18.385, 15.95], [10.334, -13.411, 15.872], [7.559, -11.75, 16.505], [13.854, -14.968, 15.859], [10.444, -19.845, 16.336], [7.16, -18.529, 16.032], [13.477, -21.607, 16.388], [11.916, -18.421, 19.209], [8.541, -16.772, 19.184], [15.115, -20.092, 19.104], [11.787, -15.137, 18.719], [8.653, -13.481, 19.182], [14.967, -16.761, 18.956], [11.8, -21.792, 19.114], [8.567, -20.059, 19.25], [15.073, -23.412, 19.066], [13.241, -20.075, 22.036], [9.996, -18.414, 22.036], [6.752, -16.753, 22.036], [13.241, -16.753, 22.036], [9.996, -15.093, 22.036], [6.752, -13.432, 22.036], [13.241, -13.432, 22.036], [9.996, -11.772, 22.036], [6.752, -10.111, 22.036], [11.078, -16.753, 24.896], [7.833, -15.093, 24.896], [14.323, -18.414, 24.896], [11.078, -13.432, 24.896], [7.833, -11.772, 24.896], [14.323, -15.093, 24.896], [11.078, -20.075, 24.896], [7.833, -18.414, 24.896], [14.323, -21.735, 24.896]]}, "structure_relaxed_by_DFT": {"cell_angstrom": [[0.0, -9.964, 0.0], [9.734, -4.982, 0.0], [0.0, 0.0, 30.396]], "elements": ["Si", "Si", "Si", "Si", "Ti", "Ti", "Ti", "Ti", "Ti", "Ti", "Ti", "Ti", "Si", "Si", "Si", "Si", "Si", "Si", "Si", "Si", "Ti", "Ti", "Ti", "Ti", "Ti", "Ti", "Ti", "Ti", "Si", "Si", "Si", "Si", "Si", "Si", "Si", "Si", "Ti", "Ti", "Ti", "Ti", "Ti", "Ti", "Ti", "Ti", "Si", "Si", "Si", "Si", "Si", "Si", "Si", "Si", "Ti", "Ti", "Ti", "Ti", "Ti", "Ti", "Ti", "Ti", "Si", "Si", "Si", "Si", "Pb", "Pb", "Pb", "Pb", "Pb", "Pb", "Pb", "Pb", "Pb", "Pb", "Pb", "Pb", "Pb", "Pb", "Pb", "Pb", "Pb", "Pb", "Pb", "Pb", "Pb", "Pb", "Pb", "Pb", "Pb", "Pb", "Pb", "Pb", "Pb", "Pb", "Pb", "Pb", "Pb", "Pb", "Pb", "Pb"], "positions_angstrom": [[1.679, -9.215, 5.5], [1.679, -4.233, 5.5], [6.546, -8.224, 5.5], [6.546, -13.206, 5.5], [4.184, -9.362, 5.908], [4.184, -4.381, 5.908], [9.051, -8.076, 5.908], [9.051, -13.058, 5.908], [2.208, -6.827, 6.324], [2.208, -1.845, 6.324], [7.075, -5.629, 6.324], [7.075, -10.611, 6.324], [9.644, -5.647, 6.177], [9.644, -10.629, 6.177], [4.777, -6.809, 6.176], [4.777, -11.791, 6.176], [8.714, -9.289, 8.049], [8.714, -14.27, 8.049], [3.846, -8.148, 8.049], [3.846, -3.167, 8.049], [6.407, -8.11, 8.169], [6.407, -13.092, 8.169], [1.54, -9.326, 8.169], [1.54, -4.345, 8.169], [9.28, -6.833, 8.676], [9.28, -11.814, 8.676], [4.413, -5.622, 8.676], [4.413, -10.604, 8.676], [6.977, -5.704, 8.822], [6.977, -10.685, 8.822], [2.109, -6.751, 8.822], [2.109, -1.769, 8.822], [1.157, -8.208, 10.427], [1.166, -3.231, 10.454], [6.038, -9.23, 10.452], [6.034, -4.249, 10.458], [3.726, -8.102, 10.614], [3.724, -3.13, 10.639], [8.59, -9.336, 10.641], [8.588, -14.319, 10.646], [6.629, -6.838, 11.108], [6.618, -11.815, 11.105], [1.746, -5.629, 11.104], [1.75, -10.608, 11.109], [4.31, -5.674, 11.241], [4.314, -10.658, 11.224], [9.182, -6.79, 11.25], [9.171, -11.764, 11.264], [8.263, -8.174, 13.026], [8.241, -13.148, 13.034], [3.381, -9.264, 12.962], [3.369, -4.316, 13.029], [1.07, -8.152, 12.922], [1.079, -3.154, 12.997], [5.945, -9.336, 12.992], [5.936, -4.344, 13.007], [3.974, -6.868, 13.437], [3.964, -11.848, 13.399], [8.858, -5.602, 13.464], [8.823, -10.614, 13.531], [6.471, -6.765, 13.728], [6.471, -11.747, 13.752], [1.639, -5.781, 13.744], [1.662, -10.692, 13.723], [10.15, -16.797, 16.083], [7.237, -14.99, 16.02], [14.011, -18.427, 15.897], [10.23, -13.433, 15.81], [7.532, -11.694, 16.437], [13.942, -14.976, 15.795], [10.428, -19.889, 16.299], [7.166, -18.481, 16.007], [13.402, -21.634, 16.346], [11.851, -18.396, 19.212], [8.548, -16.735, 19.096], [15.162, -20.093, 18.902], [11.767, -15.127, 18.421], [8.74, -13.444, 19.096], [14.938, -16.794, 18.916], [11.957, -21.81, 19.16], [8.602, -20.067, 19.201], [15.15, -23.431, 19.036], [13.187, -20.073, 21.912], [9.942, -18.412, 21.912], [6.697, -16.752, 21.912], [13.187, -16.752, 21.912], [9.942, -15.091, 21.912], [6.697, -13.43, 21.912], [13.187, -13.43, 21.912], [9.942, -11.77, 21.912], [6.697, -10.109, 21.912], [11.024, -16.752, 24.772], [7.779, -15.091, 24.772], [14.268, -18.412, 24.772], [11.024, -13.43, 24.772], [7.779, -11.77, 24.772], [14.268, -15.091, 24.772], [11.024, -20.073, 24.772], [7.779, -18.412, 24.772], [14.268, -21.733, 24.772]]}, "work_of_adhesion_is_capped": "The calculated work to part is larger than the metal's own work of cohesion, so the work of adhesion is the latter. The work to part is the interface's, and a margin of under about 0.1 J/m² doesn't settle which would break first.", "run_times": ["search of a film's placings with PET-MAD (100 atoms): 70 s on 16 vCPUs (AMD EPYC).", "r²SCAN+rVV10 relaxation of a slab, 5 runs (36 to 100 atoms): 54 to 275 s each on 16 vCPUs (AMD EPYC, Intel Xeon)."]}